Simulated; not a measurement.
{"formula": "TiPt4Zn2Ga", "space_group": "P4/mmm", "property": "electric field gradients and quadrupole couplings", "method": {"name": "r²SCAN", "program": "dft", "known_error": "These runs use's own PAW data, which differ from the ground state's."}, "notes": ["The gradients are for atoms at rest. Vzz is the tensor's principal value of largest size. A coupling is the size of eQVzz/h, for the isotope's tabulated quadrupole moment Q (Stone, IAEA, INDC(NDS)-0833, 2021). A site's number counts its element's sites in the structure's order.", "Spin–orbit coupling is left out, which can move the gradients at and beside Pt. In our tests it moved some heavy elements' by next to nothing, and Bi's in Bi₂Se₃ by over half.", "We haven't compared a gradient at Pt with measurement, so the known error doesn't cover it."], "caution": "Some of these results are doubtful; see the notes after them.", "structure": {"cell": {"a": 4.561, "c": 5.649}, "sites": [["Ti", "1a", 0, 0, 0], ["Pt", "4i", 0, 0.5, 0.2535], ["Zn", "1b", 0, 0, 0.5], ["Zn", "1c", 0.5, 0.5, 0], ["Ga", "1d", 0.5, 0.5, 0.5]], "relaxed_in": "r²SCAN", "starting_structure": "a calculated one from the Open Quantum Materials Database"}, "values": {"sites": {"Ti": {"Vzz_1e21_V_per_m2": 0.06, "asymmetry": 0.0, "isotope": "49Ti", "quadrupole_coupling_size_MHz": 0.347, "highest_NQR_line_MHz": 0.074}, "Pt": {"Vzz_1e21_V_per_m2": -13.5, "asymmetry": 0.46, "Vzz_axis": "along c (towards a neighbouring Pt)"}, "Zn1": {"Vzz_1e21_V_per_m2": -0.91, "asymmetry": 0.0, "isotope": "67Zn", "quadrupole_coupling_size_MHz": 2.7, "highest_NQR_line_MHz": 0.809}, "Zn2": {"Vzz_1e21_V_per_m2": 3.31, "asymmetry": 0.0, "isotope": "67Zn", "quadrupole_coupling_size_MHz": 9.76, "highest_NQR_line_MHz": 2.93}, "Ga": {"Vzz_1e21_V_per_m2": 1.6, "asymmetry": 0.0, "isotope": "69Ga", "quadrupole_coupling_size_MHz": 6.62, "highest_NQR_line_MHz": 3.31}}}, "ground_state": {"method": "r²SCAN", "program": "dft", "energy_above_hull_meV_per_atom": 61, "magnetic_order": "none"}, "notes_on_the_results": {"notes": ["By Löwdin's projections in the DFT code, Pt's d orbitals hold 9.12 electrons, and dxy + dx²−y² − (dxz + dyz)/2 − dz² is +0.10, with z along the axis of Vzz. These counts move charge from anions to cations, so they compare only between sites with like neighbours, and to about 0.03 electron. A positive imbalance makes Vzz more positive, but uneven p orbitals, which aren't counted, often outweigh it.", "The gradient at Pt is what is left of large parts that cancel.", "At Ti, Zn1, Zn2 and Ga, a coarser mesh of k-points may change the gradient by up to a quarter, or by 0.04 × 10²¹ V/m² where it is small."]}, "run_times": {"this_property": ["r²SCAN single point with electric field gradients (8 atoms, 3,240 k-points): 77 s on 4 vCPUs (Intel Xeon).", "r²SCAN single point with electric field gradients on a coarser k-mesh as a check (8 atoms, 1,568 k-points): 30 s on 4 vCPUs (Intel Xeon).", "r²SCAN single point (8 atoms, 768 k-points): 29 s on 4 vCPUs (AMD EPYC).", "Together these used 9.1 vCPU-minutes."]}}